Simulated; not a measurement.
{"formula": "BaYAlS4", "space_group": "P2_1/m", "property": "effective masses", "method": {"name": "r²SCAN+rVV10 without spin–orbit coupling or phonons, as the bare bands' conductivity masses, averaged over each edge's carriers at 300 K", "program": "The DFT code and BoltzTraP2 26.3.1", "known_error": "In our tests against HSE06 with spin–orbit coupling, r²SCAN's mean masses were 8% off for the electrons of 12 semiconductors and 13% off for the holes of nine, which were mostly too light."}, "notes": ["A carrier's mass is the harmonic mean over directions.", "The distance to the next band is the least at one k-point, among the states within 0.1 eV of the edge.", "Coordinates of k are in the reciprocal axes of the conventional cell.", "The remaining notes are on the crystal's structure and ground state.", "The gap in r²SCAN+rVV10 is typically 20 to 30% too narrow, by our tests."], "values": {"electron_mass_mₑ": 0.67, "electron_masses_by_direction_mₑ": {"at 2° from [10−1]": 0.51, "along b": 0.66, "at 18° from [101]": 1.0}, "electron_density_of_states_mass_mₑ": 0.71, "effective_density_of_conduction_states_at_300_K_per_cm3": 1.5e+19, "conduction_bottom_at": "zone-boundary point k = (0.5, 0, 0)", "distance_to_the_next_conduction_band_eV": 1.01, "hole_mass_mₑ": 0.92, "hole_masses_by_direction_mₑ": {"along b": 0.35, "at 16° from [101]": 4.2, "along [10−1]": 6.4}, "hole_density_of_states_mass_mₑ": 1.8, "effective_density_of_valence_states_at_300_K_per_cm3": 6e+19, "valence_top_at": "Γ", "distance_to_the_next_valence_band_eV": 0.29}, "structure": {"cell": {"a": 6.477, "b": 6.628, "c": 8.39, "beta": 107.9}, "sites": [["Ba", "2e", 0.2446, 0.25, 0.4375], ["Y", "2e", 0.2776, 0.25, 0.9478], ["Al", "2e", 0.7309, 0.25, 0.824], ["S", "2e", 0.9249, 0.25, 0.6473], ["S", "2e", 0.9456, 0.25, 0.0841], ["S", "4f", 0.4935, 0.505, 0.7812]], "relaxed_in": "r²SCAN+rVV10", "starting_structure": "a calculated one from the Alexandria database"}, "ground_state": {"method": "r²SCAN+rVV10", "program": "dft", "energy_above_hull_meV_per_atom": 51, "magnetic_order": "none"}, "run_times": {"this_property": ["r²SCAN+rVV10 single point with band energies, 6 runs (14 atoms, 30 k-points): from 9 s (bands at 53 k-points) to 24 s (bands at 264 k-points) on 16 vCPUs (AMD EPYC), summing to 1.8 min.", "BoltzTraP2, band interpolation and Boltzmann transport (14 atoms, 3 bands, 743 irreducible k-points): 22 s on 4 vCPUs (AMD EPYC).", "Together these used 29 vCPU-minutes."]}}